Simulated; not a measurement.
{"formula": "LiSn3I8", "space_group": "R-3m", "property": "relaxed structure and formation energy", "method": {"name": "r²SCAN+rVV10", "program": "our DFT code", "known_error": "On layered crystals in our tests, it missed measured formation enthalpies by 0.08 eV per atom and volumes by 1.9% on average. Its competing phases and elements may have used any of our builds. Put on one zero, their energies agreed within 0.13 meV per atom in nine of ten, but about one magnetic run in fifty ended in another state."}, "notes": ["The values with spin–orbit coupling rest on a further run, with no atom moved. All the others leave it out. In our tests on six compounds, our DFT code and VASP differed by 0.01 eV per atom on average in the coupling's effect on the formation energy.", "The hull is built from a list of measured and predicted phases of these elements, in the same method. Most of those were relaxed by a learned potential and then loosely by DFT, which in a few left the potential's cell as it was.", "The states at the Fermi level are averaged over about 0.1 eV.", "A label such as I1 counts that element's sites, in the structure's order.", "The formation energy is relative to bcc Li, grey Sn and solid I₂.", "Our list of phases has no other structure of this formula, so none was compared."], "caution": "Some of these results are doubtful; see the notes after them.", "structure": {"cell": {"a": 8.653, "c": 20.914}, "sites": [["Li", "3a", 0, 0, 0], ["Sn", "9e", 0.5, 0, 0], ["I", "6c", 0, 0, 0.2415], ["I", "18h", 0.1614, 0.8386, 0.0855]], "relaxed_in": "r²SCAN+rVV10", "before_relaxation": {"source": "a calculated one from the Alexandria database", "space_group": "C2/m", "cell": {"a": 15.273, "b": 8.836, "c": 9.152, "beta": 124.93}, "sites": [["Li", "2a", 0, 0, 0], ["Sn", "2b", 0, 0.5, 0], ["Sn", "4e", 0.25, 0.25, 0], ["I", "4i", 0.2418, 0, 0.2363], ["I", "4i", 0.2457, 0, 0.745], ["I", "8j", 0.0009, 0.241, 0.2367]]}}, "values": {"formation_energy_eV_per_atom": -0.617, "energy_above_hull_meV_per_atom": 21, "cohesive_energy_eV_per_atom": 2.59, "band_gap_eV": 0.0, "states_at_fermi_level_per_eV_per_atom": 0.74, "unenhanced_sommerfeld_coefficient_mJ_per_K2_per_mol_of_atoms": 1.76, "density_g_per_cm3": 5.06, "volume_Å3_per_atom": 37.67, "magnetic_order": "none", "formation_energy_with_spin_orbit_eV_per_atom": -0.603, "band_gap_with_spin_orbit_eV": 0.0, "states_at_fermi_level_with_spin_orbit_per_eV_per_atom": 0.74, "dimensions_of_bonding": 2, "is_polar": false, "nearest_neighbours_Å": {"Li–I": 3.01, "Sn–I": 3.11}, "neighbours": {"Li": "6 I at 3.01 Å [LiI₆ octahedron]", "Sn": "6 I (4 at 3.11 and 2 at 3.15 Å) [SnI₆ octahedron]", "I1": "3 Sn at 3.15 Å", "I2": "1 Li at 3.01 Å and 2 Sn at 3.11 Å"}, "lowest_mixture_of_other_formulas": [{"formula": "SnI2", "space_group": "P3m1", "share_of_atoms": 0.625, "formation_energy_eV_per_atom": -0.523, "structure_is_by_analogy": true}, {"formula": "SnI4", "space_group": "Pa-3", "share_of_atoms": 0.208, "formation_energy_eV_per_atom": -0.404, "structure_is_from": "the Materials Project"}, {"formula": "LiI", "space_group": "Fm-3m", "share_of_atoms": 0.167, "formation_energy_eV_per_atom": -1.365, "structure_is_from": "the Materials Project"}], "energy_above_that_mixture_meV_per_atom": 21}, "notes_on_the_results": {"notes": ["DFT reaches this structure both by itself and after a learned potential has taken the relaxation's first steps. No distortion of lower symmetry was looked for, except any that an order of spins or orbitals brings, so the crystal may be unstable against one.", "The crystal's relaxation began in space group C2/m with 12 atoms in the primitive cell, and ended within 0.03 Å of the higher symmetry of space group R-3m.", "Through its 6 I, Li shares edges with 6 Sn. Through its 6 I, Sn shares edges with 2 Li and 4 Sn.", "The strongest bonds, judged by their lengths, form layers, and the shortest contact between those is I–I at 4.06 Å.", "No moments survive from a start with parallel spins.", "Its Fermi level lies about 0.2 eV below a gap of about 2.2 eV, with 1 hole between them for every 12 atoms.", "In our runs, under 1% of the halogen-rich crystals that began from a measured structure were metals without moments. So the real crystal may distort, split its valences or take moments, and have a gap, though HSE06 seldom opened one in such a metal's own structure."]}, "run_times": {"relaxation_and_ground_state": ["The learned potential PET-MAD, first guess at the structure, which DFT may not use (12 atoms): 9 s on 4 vCPUs (AMD EPYC).", "Our DFT code, r²SCAN+rVV10 single point, 3 runs (12 atoms): from 32 s (48 k-points, light settings) to 36 s (24 k-points, spin-polarised) on 4 vCPUs (Intel Xeon), summing to 1.7 min.", "Our DFT code, r²SCAN+rVV10 single point (12 atoms, 48 k-points, spin-polarised, light settings): 15 s on 16 vCPUs (Intel Xeon).", "Our DFT code, r²SCAN+rVV10 relaxation, 4 runs (12 atoms): from 13 s (3×3×3 k-mesh, 5 steps) to 34 s (192 k-points, 4 steps) on 16 vCPUs (Intel Xeon), summing to 94 s.", "Our DFT code, r²SCAN+rVV10 single point with band energies (12 atoms, 120 k-points, bands at 150 k-points): 44 s on 16 vCPUs (Intel Xeon).", "Our DFT code, r²SCAN+rVV10 single point with density of states (12 atoms, 48 k-points, 384-point k-mesh for the density of states): 24 s on 16 vCPUs (Intel Xeon).", "Our DFT code, r²SCAN+rVV10+SOC single point with density of states (12 atoms, 48 k-points, 384-point k-mesh for the density of states): 1.7 min on 16 vCPUs (Intel Xeon).", "Together these used 82 vCPU-minutes."]}}